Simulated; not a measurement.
{"property": "core-level binding energies and their shifts (XPS)", "surface": "α-cristobalite SiO₂(101) with 4.9 single silanols per nm²", "species": "What this step leaves on the surface.", "step": "β-hydride elimination, on α-cristobalite SiO₂(101) with 4.9 single silanols per nm²: first SiH(NMe₂)₃ binds at O–H and loses NMe₂ as HNMe₂; and in this step the grafted group's NMe₂ gives a hydrogen to the central atom and leaves", "equation": "O–SiH(NMe₂)₂* → O–SiH₂(NMe₂)* + MeN=CH₂", "notation": "A star marks what is bound to the surface. The atoms before a grafted atom count the surface's hydrogens that its ligands have taken, and it may be bonded to more. NMe₂ is dimethylamido.", "molecules": ["SiH(NMe₂)₃, tris(dimethylamino)silane (3DMAS)"], "structure_from": "r²SCAN+rVV10 in our DFT code relaxed it, after a search with a learned potential. In that functional the step's energy is +2.10 eV, where a negative one is downhill. That doesn't show that the step occurs, and the product may have lower forms.", "series": ["Core levels after a step on several surfaces: first SiH(NMe₂)₃ binds at X–H and loses NMe₂ as HNMe₂; and in this step the grafted group's NMe₂ gives a hydrogen to the central atom and leaves, changing the surface", "Core levels after a step on α-cristobalite SiO₂(101) with 4.9 single silanols per nm²: first a precursor of Si binds at O–H and loses NMe₂ as HNMe₂; and in this step the grafted group's NMe₂ gives a hydrogen to the central atom and leaves, changing the rest of the precursor"], "slab": "The slab was cut from the bulk crystal, with two sheets of tetrahedra. Its lowest layers are held at the bulk's places, and their cut bonds are capped with H. Its top was annealed with the learned potential PET-MAD-S 1.6, and r²SCAN+rVV10 then chose among several forms. Here its cell has 64 O, 33 Si, 23 H, 2 C and N in all, on 1.63 nm², which makes 0.61 of the added species per nm².", "definition": "A binding energy is the energy that takes one electron out of that atom's core shell, with the other electrons relaxed and the nuclei held, as in the main line of an X-ray photoelectron spectrum (XPS). It counts from the clean face's vacuum level, with the substrate's own lines held where they are on the clean face, as spectra are aligned in practice. A measured spectrum counts from the sample's Fermi level, and so lies several eV lower, so it's the distances between the lines here, the substrate's included, that compare with one. A shift is this line less the other, so that a positive one is a higher binding energy. Its initial-state part is the change in the depth of the shell's Kohn–Sham level without a hole, and its final-state part is the rest, which is negative where the hole is better screened. Satellites, multiplets and vibrations are left out.", "method": "Plane-wave PAW DFT in VASP 6.6.1, in r²SCAN, HSE06 and PBEsol, all on that one structure, with a cutoff of 450 eV, real-space projectors, Gaussian smearing of 0.05 eV, the Γ point, and the Coulomb kernel cut off across the vacuum. The PAW files are O, Si_GW, H, C and N_GW. Each energy is the difference of two self-consistent total energies, with and without the hole (ΔSCF). The hole is spherical and has no spin, and the rest of the core is frozen. The runs have no spin. The electron leaves the slab. Our own classical correction turns the thin slab, with a hole in every cell, into a thick solid with one hole. It treats the hole as a charge in a layered dielectric (after Komsa and Pasquarello, Phys. Rev. Lett. 110, 095505, 2013), whose permittivity is the slab's own answer to a field in r²SCAN. With a hole the bands' fillings are held, with few or no empty bands, so VASP's warnings of too few bands and of their order are expected. The energy is minimised until a step gains under 3 meV, or for at most 16 steps (twice, if those still gain over 30), in PBEsol from the ground state's orbitals, and then in each other functional from the last one's. That aims at the state which grows out of the ground state, though where the hole pulls an empty level down, electrons can drift into it. Charges are Bader's, from critic2, and count the hole's own. They're only a rough guide to a shift, since a hole makes its atom's basin swell, and the border between two atoms of one element moves easily. So a species' gain of Bader electrons overstates what the hole draws from the slab, most of all where its atom is bonded to the surface. A bond here is a distance within about 0.4 Å of the sum of two covalent radii. For H that is 0.3 Å, so a line's fragment may be named without an H that bridges to the surface.", "scale": "The calculation gives only differences, so each functional is made to match one measured line of each element, which no shift depends on: Si 2p3/2 at 107.1 eV in SiH4 gas (our estimate from the 107.3 eV that Ozaki et al., 2016 give for Si 2p, which we take for the doublet's centre); N 1s at 405.52 eV in NH3 gas (as given by Jana and Herbert, 2023); C 1s at 290.84 eV in CH4 gas (as given by Wang and Chong, 2025); O 1s at 539.9 eV in H2O gas (as given by Ozaki et al., 2016).", "known_errors": "Our lab check was on OH, water and small molecules on oxides, half of them on TiO₂. r²SCAN missed 14 measured shifts between two lines of one element in one sample by 0.30 eV on average, or 11% of their mean size (HSE06 by 0.31 eV and PBEsol by 0.29 eV), and by 1.1 at most, and had the right sign in 14 of the 14 of 0.2 eV or more. It missed 4 distances between lines of unlike elements by 0.34 eV on average, or 0.16% (HSE06 by 0.26 eV and PBEsol by 0.53 eV), and by 0.5 at most. That met our own marks. It had no case like this one, with such a species on this sort of substrate, so these values' errors may be larger. On the molecules by which we chose the PAW files, r²SCAN's shifts differed on average from those of all-electron PySCF, whose whole core relaxes, by 0.18 eV for Si (7%; 6 molecules; 0.11 eV in the final-state part alone), 0.04 eV for N (1%; 8 molecules; 0.02 eV in the final-state part alone), 0.05 eV for C (1%; 10 molecules; 0.03 eV in the final-state part alone) and 0.03 eV for O (2%; 8 molecules; 0.05 eV in the final-state part alone). In tests on a few insulators and semiconductors, a line moved by 0.03 eV on average and 0.16 at most with the holes twice as far apart, at the same coverage (21 holes, in PBEsol); by 0.03 eV on average and 0.10 at most with a thicker slab (9 holes, in PBEsol); by 0.01 eV on average and 0.08 at most with a finer k-mesh (15 holes, in PBEsol); by 0.03 eV on average and 0.13 at most with a cutoff of 600 eV and exact projectors (9 holes, in r²SCAN). Between our thin slabs of one compound, the distance of the substrate's own lines from each other varies by up to about 0.4 eV (0.7 in SrTiO₃). No shift of a surface species from a free molecule was checked against measurements, and such a one also has the error of the face's vacuum level. The lines are for this coverage, and include the field of the species in the other cells. In three PBEsol tests outside metals, a quarter of the coverage moved a line by 0.14 to 0.37 eV, or 14 to 27% of the species' change to the vacuum level. A line also depends on its structure: bonds 0.02 Å shorter moved one molecule's Hf 4f by 0.22 eV.", "substrate": {"about": "Its own lines are of a hole on one atom near the clean slab's middle, which is only 4 Å under its outermost atoms, moved by their initial-state shifts to the mean of that element's atoms there.", "binding_energy_eV": {"Si 2p3/2": {"r²SCAN": 108.64, "HSE06": 108.69, "PBEsol": 108.4}, "O 1s": {"r²SCAN": 537.97, "HSE06": 537.95, "PBEsol": 537.94}}, "electronic_permittivity_in_the_slab's_middle_in_r²SCAN": 2.2, "change_of_the_vacuum_level_from_the_clean_face's_in_r²SCAN_eV": -0.49}, "lines": [{"line": "Si 2p3/2", "atom": "Si1", "which_is": "Si in C2H8NSi, bonded to 2 H and N, and to O of the surface", "atoms_like_it_with_itself": 1, "bond_lengths_ang": {"H": [1.48, 1.48], "N": [1.74], "surface O": [1.63]}, "height_over_the_clean_face's_outermost_heavy_atom_ang": 1.6, "binding_energy_eV": {"r²SCAN": 107.55, "HSE06": 107.59, "PBEsol": 107.44}, "shifts": [{"from": "the substrate's own line", "eV": {"r²SCAN": -1.09, "HSE06": -1.1, "PBEsol": -0.96}, "initial-state_part_in_r²SCAN_eV": -0.98, "final-state_part_in_r²SCAN_eV": -0.11}, {"from": "free SiH(NMe2)3's Si bonded to H and 3 N", "eV": {"r²SCAN": 1.39, "HSE06": 1.39, "PBEsol": 1.36}, "initial-state_part_in_r²SCAN_eV": 1.66, "final-state_part_in_r²SCAN_eV": -0.27}], "in_r²SCAN": {"bader_charge_without_and_with_the_hole_e": [2.9, 2.49], "species'_gain_of_bader_electrons_with_the_hole": 0.23, "correction_for_the_hole's_images_already_included_eV": 2.23}}, {"line": "N 1s", "atom": "N2", "which_is": "N in C2H8NSi, bonded to 2 C and Si", "atoms_like_it_with_itself": 1, "bond_lengths_ang": {"C": [1.47, 1.47], "Si": [1.74]}, "hydrogen_bonds": ["accepted from O, 1.64 Å from the H"], "height_over_the_clean_face's_outermost_heavy_atom_ang": 1.7, "binding_energy_eV": {"r²SCAN": 404.81, "HSE06": 404.86, "PBEsol": 404.96}, "shifts": [{"from": "free SiH(NMe2)3's N bonded to 2 C and Si", "eV": {"r²SCAN": 1.07, "HSE06": 1.07, "PBEsol": 1.05}, "initial-state_part_in_r²SCAN_eV": 1.62, "final-state_part_in_r²SCAN_eV": -0.55}], "in_r²SCAN": {"bader_charge_without_and_with_the_hole_e": [-1.52, -1.33], "species'_gain_of_bader_electrons_with_the_hole": 0.13, "correction_for_the_hole's_images_already_included_eV": 2.25}}, {"line": "C 1s", "atom": "C3", "which_is": "C in C2H8NSi, bonded to 3 H and N", "atoms_like_it_with_itself": 2, "bond_lengths_ang": {"H": [1.09, 1.09, 1.1], "N": [1.47]}, "height_over_the_clean_face's_outermost_heavy_atom_ang": 1.7, "binding_energy_eV": {"r²SCAN": 291.39, "HSE06": 291.41, "PBEsol": 291.34}, "shifts": [{"from": "free SiH(NMe2)3's C bonded to 3 H and N", "eV": {"r²SCAN": 0.26, "HSE06": 0.27, "PBEsol": 0.23}, "initial-state_part_in_r²SCAN_eV": 0.82, "final-state_part_in_r²SCAN_eV": -0.56}], "in_r²SCAN": {"bader_charge_without_and_with_the_hole_e": [0.28, -0.78], "species'_gain_of_bader_electrons_with_the_hole": 0.08, "range_of_the_like_atoms'_initial-state_shifts_from_this_one_eV": [0.0, 0.29], "correction_for_the_hole's_images_already_included_eV": 2.25}}, {"line": "O 1s", "atom": "O4", "which_is": "surface O bonded to Si, and to Si of the species", "atoms_like_it_with_itself": 1, "bond_lengths_ang": {"Si": [1.61], "species Si": [1.63]}, "height_over_the_clean_face's_outermost_heavy_atom_ang": 0.1, "binding_energy_eV": {"r²SCAN": 538.04, "HSE06": 537.99, "PBEsol": 538.04}, "shifts": [{"from": "the substrate's own line", "eV": {"r²SCAN": 0.07, "HSE06": 0.04, "PBEsol": 0.1}, "initial-state_part_in_r²SCAN_eV": 0.05, "final-state_part_in_r²SCAN_eV": 0.02}], "in_r²SCAN": {"bader_charge_without_and_with_the_hole_e": [-1.63, -0.91], "correction_for_the_hole's_images_already_included_eV": 2.1}}], "agreement_of_the_functionals": {"shifts_whose_sign_they_agree_on": 4, "shifts_whose_sign_they_disagree_on": 0, "other_shifts_within_0.1_eV_of_zero_in_one_or_more": 1, "their_mean_span": "0.06 eV, or 8% of the shifts' mean size"}, "clean_face's_top_atoms'_binding_energies_in_r²SCAN_eV": ["O bonded to H and Si, 0.3 Å deep: 538.52", "Si bonded to 4 O, 1.4 Å deep: 108.74", "O bonded to 2 Si, 1.3 Å deep: 538.13", "Si bonded to 4 O, 1.8 Å deep: 108.64", "O bonded to 2 Si, 1.9 Å deep: 538.04", "Si bonded to 4 O, 2.3 Å deep: 108.73", "O bonded to 2 Si, 2.9 Å deep: 537.98", "Si bonded to 4 O, 2.9 Å deep: 108.63"], "structure": {"about": "In Å, with z along the outward normal. The atoms with lines are numbered, and the rest of the species and the slab's nearest atoms follow.", "cell_ang": [[12.857, 0.0, 0.0], [-2.052, 12.692, 0.0], [0.0, 0.0, 22.0]], "atoms": ["Si1 0.00 0.00 0.00", "N2 -1.51 -0.86 0.14", "C3 -1.43 -2.33 0.11", "O4 0.61 -0.24 -1.49", "H 1.00 -0.51 0.97", "C -2.45 -0.39 1.17", "H -0.72 -2.65 -0.66", "H -2.41 -2.75 -0.14", "H -1.11 -2.73 1.07", "H -2.51 0.70 1.16", "H -2.15 -0.72 2.17", "H -3.44 -0.79 0.96", "H -0.32 1.43 0.24", "Si 0.77 0.45 -2.94", "H -2.39 -0.56 -1.21", "O 0.91 -3.81 -1.80", "O 2.01 1.49 -2.88", "O -0.59 1.25 -3.30", "O 0.98 -0.70 -4.06", "O -3.04 -0.34 -1.96", "H 1.83 -3.65 -1.53", "H -3.14 1.77 -1.62", "O -2.26 -2.55 -3.32", "Si 0.68 -4.39 -3.30", "O -3.29 2.73 -1.58", "O -0.88 -4.72 -3.53", "O 3.18 -1.87 -3.31"]}, "run_times": ["the ground state of a slab in VASP, in PBEsol and then r²SCAN and then HSE06, with its answer to a field (123 atoms): 933 s on 16 vCPUs (AMD EPYC).", "a core hole of a slab in VASP, in PBEsol and then r²SCAN and then HSE06, 4 runs (123 atoms): 566 to 910 s each on 16 vCPUs (AMD EPYC)."]}